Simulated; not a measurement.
{"film": "organosilicate glass (SiCOH) with two methyl groups to three Si", "guest": "La", "method": "Plane-wave PAW DFT in our DFT code, at Γ, in fixed periodic cells with one added atom of the guest. Many starts were proposed by a learned potential, and r²SCAN found every structure here, with a cutoff of 330 eV, coarse grids and a held total spin. Energies are single points at those structures, with a free spin and the program's search for lower electronic states, in r²SCAN, r²SCAN+rVV10 and PBEsol at 570 eV, and in HSE06 and DD-PBE0 at 510 eV. (The cutoffs are smooth, and the program's warnings quote their upper ends, 10% higher.) Another method may prefer another site, spin or path than r²SCAN's. DD-PBE0 is PBE0 with 1/ε∞ of exact exchange, here 0.48. A full shell with a wide gap was tested for a magnetic state only in r²SCAN. There is no spin–orbit coupling, and no thermal or zero-point term. A cell's highest filled and lowest empty Kohn–Sham levels are given where they lie at the guest, shifted for its images, which can put them outside the gap.", "cells": "The film is modelled by 5 periodic cells, with no surface, which were chosen from 12 for a low energy and a wide gap. Each was built from chosen groups, with no dangling bond, by Wooten, Winer and Weaire's bond switching on our own rough springs, at a chosen 1.45 g/cm³, so its chemistry is assumed, and a deposited film has more defects. The learned potential PET-MAD-S 1.6 then relaxed each, with or without a brief anneal, and kept whichever of 50 or more local disturbances lowered it, and r²SCAN+rVV10 relaxed it to zero stress. This record uses 4 of them.", "check_against_measurements": "We found no measured energy of solution or charge level to check these against. Ten ions' bonds in silica, two silicate glasses and As₂Se₃ were a mean of 3.7% from those in X-ray absorption, and mostly too long, which missed our mark of 3%. The measured ions have compensating charges nearby, which these lack, and six are in a glass of another composition.", "known_errors": "Cells scatter by a median 0.14 eV, and in 10 trials another seed's first search moved the stablest energy by a mean of 0.15 eV (each about 6% of a typical one), and at worst by 0.65 eV. In cells four times as large, 9 energies at charge +1 moved by a mean of 0.02 eV (about 1%), 16 at +2 by 0.10 eV (2%), and 10 at higher charges by 0.25 eV (5%), and at worst by 0.53 eV. About a tenth of charged sites have a potential that is centred away from the guest, and can be further off. VASP's r²SCAN, at the same structures, differed from 21 energies of solution by a mean of 0.04 eV (1.5%). A search twice as hard found a site over 0.1 eV lower for 16 of 81 charges, and ended that much higher for 3. Real films have rarer and deeper sites, and other defects, than a few small cells do, and their density may differ.", "film_alone": {"atoms_in_a_cell": {"Si": 27, "C": 18, "O": 45, "H": 54}, "density_g_per_cm3": 1.6, "r²SCAN_permittivity_at_Γ_as_a_median_of_three_cells": {"static": 3.08, "optical": 2.09}, "gap_at_Γ_eV": {"r²SCAN": 6.3, "r²SCAN+rVV10": 6.16, "PBEsol": 5.66, "HSE06": 7.13, "DD-PBE0": 9.95}}, "definitions": "An energy of solution is that of moving one atom from its own crystal (fcc La, relaxed in each semilocal method on a dense mesh), or from the vacuum, to the lowest site found in a cell. Any electrons go to or from the middle of that method's gap. A real contact sets another Fermi level, and each eV higher adds the charge × 1 eV, so a negative energy needn't mean that the metal dissolves. A charge is the whole cell's, and needn't be the guest's oxidation state. Its images are corrected by Kumagai and Oba's scheme. Charges from 0 to +2 were tried. A learned potential relaxed over 100 starts in a cell, in its voids and its bonds, and at each charge r²SCAN relaxed the lowest few and some others. In cell 1 r²SCAN also started from low sites found there for Y. In cell 4 r²SCAN also started from low sites found there for Y. The guest replaces no atom, so a slow reaction with the film could end lower. A charge has values only if r²SCAN leaves no loose electron, hole or spin in the film in at least half of the cells, though the film's own bonds may take up or give a pair of electrons. A level under 0 or over the gap lies in a band. Two of the film's atoms count as bonded up to 0.33 Å over their covalent radii's sum, unless both are Si, Ge, B or P and they share two or more N, O or C neighbours. A bond is listed as broken or made only if their distance also changes by over 0.5 Å, and a metal's contacts with metals, Si or Ge aren't listed.", "stablest_charge_at_mid-gap": {"r²SCAN": "+1", "r²SCAN+rVV10": "+1", "PBEsol": "+1", "HSE06": "+1", "DD-PBE0": "+1"}, "its_mean_energy_of_solution_eV": {"from_its_crystal": {"r²SCAN+rVV10": -1.25, "PBEsol": -0.84}, "from_the_free_atom": {"r²SCAN": -4.97, "r²SCAN+rVV10": -5.47, "PBEsol": -5.58, "HSE06": -4.95, "DD-PBE0": -5.11}}, "references'_moments_μB": {"the_free_atom": {"r²SCAN": 3.0, "r²SCAN+rVV10": 3.0, "PBEsol": 1.0, "HSE06": 1.0, "DD-PBE0": 3.0}}, "mean_charge_levels_over_the_valence_edge_eV": {"r²SCAN": {"+2/+1": 1.64, "+1/0": 5.09}, "r²SCAN+rVV10": {"+2/+1": 1.65, "+1/0": 5.06}, "PBEsol": {"+2/+1": 1.09, "+1/0": 4.8}, "HSE06": {"+2/+1": 2.25, "+1/0": 5.86}, "DD-PBE0": {"+2/+1": 4.21, "+1/0": 7.66}}, "methods_agree_on": {"the_stablest_charge": true, "the_sign_from_its_crystal": true, "the_sign_from_the_free_atom": true}, "by_charge": {"0": {"mean_from_its_crystal_eV": {"r²SCAN": 0.9, "r²SCAN+rVV10": 0.73, "PBEsol": 1.13}, "mean_from_the_free_atom_eV": {"r²SCAN": -3.03, "r²SCAN+rVV10": -3.48, "PBEsol": -3.61, "HSE06": -2.65, "DD-PBE0": -2.42}, "r²SCAN_lowest_sites": {"cell 1": {"from_its_crystal_eV": 0.96, "film's_bonds_changed": {"broken": {"Si–O": 1, "C–H": 1}, "made": {"Si–H": 1}}, "neighbours_Å": "O 2.17, C 2.56, O 2.57, O 2.81, O 2.84, O 2.96, O 2.97", "guest's_Bader_charge_e": 2.0, "cell's_moment_μB": 1.0, "guest's_Hirshfeld_moment_μB": 0.28, "atoms_within_3.6_Å_of_the_guest_xyz": "O 0.06 -1.71 -1.33; C 2.20 1.24 0.43; O 0.14 1.50 -2.08; O -2.01 -1.27 1.50; O 0.38 -2.07 1.90; O -1.61 2.30 0.96; O -0.18 1.18 2.72; H 2.57 0.82 1.37; H 2.89 0.97 -0.37; Si -1.44 0.94 -2.61; Si -1.10 -2.04 2.63; Si -0.56 2.70 2.19; H -2.77 -1.88 -1.30"}, "cell 2": {"from_its_crystal_eV": 0.73, "film's_bonds_changed": {"broken": {"Si–O": 2}}, "neighbours_Å": "O 2.25, O 2.25, O 2.47, O 2.58, O 2.62, O 2.80, O 2.87, O 3.32", "guest's_Bader_charge_e": 2.22, "cell's_moment_μB": 1.0, "guest's_Hirshfeld_moment_μB": 0.02, "highest_filled_level": {"over_the_film's_valence_edge_eV": 4.64, "share_on_the_guest": 0.0}, "lowest_empty_level": {"over_the_film's_valence_edge_eV": 6.2, "share_on_the_guest": 0.86}, "atoms_within_3.6_Å_of_the_guest_xyz": "O -1.55 0.87 -1.38; O 0.85 1.96 0.70; O -1.95 -1.19 0.94; O 1.74 -1.42 -1.27; O -0.30 -2.57 -0.45; O 0.09 0.59 2.73; O 0.65 0.89 -2.64; Si -0.86 1.60 -2.60; Si 0.93 1.99 2.29; H -2.70 1.86 0.37; O 1.63 -1.46 2.50; Si 0.95 -2.89 -1.42; Si -1.85 -2.93 0.34; H -2.16 1.81 2.07; O 3.53 0.09 -0.24; Si -3.24 -0.31 1.47; C -2.94 1.51 1.37"}, "cell 3": {"from_its_crystal_eV": 0.86, "film's_bonds_changed": {"broken": {"Si–O": 2, "C–H": 1}, "made": {"Si–C": 1, "Si–H": 1}}, "neighbours_Å": "O 2.16, O 2.25, O 2.71, O 2.75, O 2.92, O 3.25", "guest's_Bader_charge_e": 1.71, "cell's_moment_μB": 1.0, "guest's_Hirshfeld_moment_μB": 0.54, "atoms_within_3.6_Å_of_the_guest_xyz": "O 0.46 -1.86 -1.00; O 0.91 1.68 -1.19; O -0.06 2.53 0.97; O -1.72 0.62 -2.07; O -2.92 -0.07 0.08; Si 0.71 3.07 -0.43; O -1.06 -1.92 2.39; Si -3.20 0.65 -1.37; Si 1.62 -2.57 -1.83"}, "cell 4": {"from_its_crystal_eV": 1.03, "film's_bonds_changed": {"broken": {"Si–O": 2}}, "neighbours_Å": "O 2.17, O 2.19, O 2.49, H 2.81, H 2.85, O 3.00, O 3.07, O 3.31", "guest's_Bader_charge_e": 2.12, "cell's_moment_μB": 1.0, "guest's_Hirshfeld_moment_μB": 0.18, "highest_filled_level": {"over_the_film's_valence_edge_eV": 3.97, "share_on_the_guest": 0.12}, "lowest_empty_level": {"over_the_film's_valence_edge_eV": 5.61, "share_on_the_guest": 0.25}, "atoms_within_3.6_Å_of_the_guest_xyz": "O -1.95 -0.92 0.17; O -0.66 1.99 0.65; O 0.76 -0.10 2.37; H 2.74 0.43 -0.48; H 2.21 1.66 0.70; C 2.78 0.73 0.58; O 0.32 -2.94 -0.55; O -0.55 1.46 -2.64; Si 2.37 -0.71 1.89; O 0.94 -1.67 -2.70; H -1.25 -2.38 2.09; Si -0.62 3.51 0.16; Si 1.49 -2.81 -1.66"}}}, "+1": {"mean_from_its_crystal_eV": {"r²SCAN+rVV10": -1.25, "PBEsol": -0.84}, "mean_from_the_free_atom_eV": {"r²SCAN": -4.97, "r²SCAN+rVV10": -5.47, "PBEsol": -5.58, "HSE06": -4.95, "DD-PBE0": -5.11}, "r²SCAN_lowest_sites": {"cell 1": {"from_its_crystal_eV": -1.32, "charge_correction_in_that_eV": 0.56, "film's_bonds_changed": {"broken": {"Si–O": 3, "C–H": 1}, "made": {"Si–H": 1, "Si–O": 1, "Si–C": 1}}, "neighbours_Å": "O 2.17, O 2.17, O 2.64, O 2.69, O 2.73, O 2.88, O 3.27", "guest's_Bader_charge_e": 2.23, "cell's_moment_μB": 0, "lowest_empty_level": {"over_the_film's_valence_edge_eV": 4.89, "share_on_the_guest": 0.87}}, "cell 2": {"charge_correction_in_that_eV": 0.56, "film's_bonds_changed": {"broken": {"Si–O": 1}}, "neighbours_Å": "O 2.13, O 2.49, O 2.58, O 2.63, O 2.74, O 2.83, O 2.87, O 3.02, O 3.10", "guest's_Bader_charge_e": 2.26, "cell's_moment_μB": 0, "highest_filled_level": {"over_the_film's_valence_edge_eV": 1.44, "share_on_the_guest": 0.01}, "lowest_empty_level": {"over_the_film's_valence_edge_eV": 4.43, "share_on_the_guest": 0.95}, "atoms_within_3.6_Å_of_the_guest_xyz": "O 1.20 1.67 0.55; O 1.42 -1.55 -1.35; O 0.47 0.42 -2.50; O -2.22 0.60 1.29; O -1.00 -1.54 -2.03; O -1.79 1.30 -1.77; O -0.02 -2.47 1.45; O -2.60 -1.52 -0.04; O 1.40 -0.78 2.66; Si 0.53 -1.34 -2.88; Si 2.76 1.71 0.96; Si -0.75 1.32 -3.06; Si -2.02 -2.52 -1.25; Si -3.42 -0.27 0.55; O 3.45 0.47 0.13; O -0.64 1.52 3.14"}, "cell 3": {"from_its_crystal_eV": -1.21, "charge_correction_in_that_eV": 0.55, "film's_bonds_changed": {"broken": {"Si–O": 2, "C–H": 1}, "made": {"Si–C": 1, "Si–H": 1}}, "neighbours_Å": "O 2.12, O 2.20, O 2.56, O 2.67, O 2.75, O 3.16", "guest's_Bader_charge_e": 2.22, "cell's_moment_μB": 0, "lowest_empty_level": {"over_the_film's_valence_edge_eV": 4.66, "share_on_the_guest": 0.9}, "atoms_within_3.6_Å_of_the_guest_xyz": "O 0.90 -1.77 -0.76; O 1.10 1.58 -1.07; O -1.49 0.55 -2.00; O 0.47 2.33 1.21; O -2.74 -0.13 0.07; Si 1.08 2.96 -0.25; O -0.81 -1.87 2.41; Si -3.03 0.61 -1.38"}, "cell 4": {"charge_correction_in_that_eV": 0.56, "film's_bonds_changed": {"broken": {"Si–O": 2}, "made": {"Si–Si": 1}}, "neighbours_Å": "O 2.14, O 2.15, O 2.67, O 2.84, O 2.94, O 3.05", "cell's_moment_μB": 0, "lowest_empty_level": {"over_the_film's_valence_edge_eV": 4.4, "share_on_the_guest": 0.94}, "atoms_within_3.6_Å_of_the_guest_xyz": "O 2.12 0.29 0.18; O -0.28 1.79 1.17; O -0.45 0.24 -2.62; O 0.43 -2.70 0.76; O -2.04 -1.97 0.80; O -2.11 -1.44 -1.66; O 0.95 -2.72 -1.77; Si -0.97 -2.97 1.57; Si 3.17 1.51 0.39; Si -1.53 -0.95 -3.11"}}}, "+2": {"mean_from_its_crystal_eV": {"r²SCAN": 0.47, "r²SCAN+rVV10": 0.18, "PBEsol": 0.9}, "mean_from_the_free_atom_eV": {"r²SCAN": -3.46, "r²SCAN+rVV10": -4.04, "PBEsol": -3.85, "HSE06": -3.63, "DD-PBE0": -4.34}, "r²SCAN_lowest_sites": {"cell 1": {"from_its_crystal_eV": 0.33, "charge_correction_in_that_eV": 2.08, "film's_bonds_changed": "none", "neighbours_Å": "H 2.42, O 2.72, H 2.73, O 2.73, O 2.76, O 2.79, O 2.86, O 2.86, O 3.12", "guest's_Bader_charge_e": 1.8, "cell's_moment_μB": 1.0, "guest's_Hirshfeld_moment_μB": 0.7, "highest_filled_level": {"over_the_film's_valence_edge_eV": 2.58, "share_on_the_guest": 0.6}, "lowest_empty_level": {"over_the_film's_valence_edge_eV": 3.46, "share_on_the_guest": 0.89}, "atoms_within_3.6_Å_of_the_guest_xyz": "H 1.91 0.72 1.31; O -1.70 -1.21 -1.75; H 0.20 1.80 2.04; O 0.74 -1.41 -2.22; O 2.31 0.36 -1.46; O -0.07 -1.47 2.37; O 0.04 2.77 -0.68; O -2.24 1.74 -0.37; C 2.35 -0.07 1.97; O 1.63 -2.56 0.75; H -1.50 1.31 2.47; Si 1.55 -1.72 2.16; C -0.66 1.97 2.71; Si -0.71 -1.75 -2.96; Si 2.28 -0.89 -2.57; Si -1.52 3.23 -0.43"}, "cell 2": {"from_its_crystal_eV": 0.59, "charge_correction_in_that_eV": 2.04, "film's_bonds_changed": "none", "neighbours_Å": "O 2.52, O 2.62, O 2.62, O 2.82, O 2.84, H 2.86, H 2.87, O 3.17", "guest's_Bader_charge_e": 1.73, "cell's_moment_μB": 1.0, "guest's_Hirshfeld_moment_μB": 0.73, "highest_filled_level": {"over_the_film's_valence_edge_eV": 2.35, "share_on_the_guest": 0.63}, "lowest_empty_level": {"over_the_film's_valence_edge_eV": 3.05, "share_on_the_guest": 0.9}, "atoms_within_3.6_Å_of_the_guest_xyz": "O -1.72 -1.56 1.00; O 1.61 -2.06 -0.18; O -0.46 1.68 -1.97; O -1.18 -1.25 -2.23; O 0.02 -0.81 2.73; H 2.79 0.63 -0.10; H 2.31 0.45 1.63; H -1.93 2.34 0.66; C 2.99 0.11 0.84; H 0.86 3.04 -0.07; O -2.77 0.54 -1.45; Si -1.54 -1.40 2.66; Si -2.09 2.01 -1.75; H 0.23 3.07 1.61; Si 3.03 -1.74 0.64"}, "cell 3": {"from_its_crystal_eV": 0.49, "charge_correction_in_that_eV": 2.11, "film's_bonds_changed": "none", "neighbours_Å": "H 2.59, O 2.65, O 2.74, O 2.79, O 2.83, O 2.83, O 2.85, O 2.89", "guest's_Bader_charge_e": 1.74, "cell's_moment_μB": 1.0, "guest's_Hirshfeld_moment_μB": 0.78, "highest_filled_level": {"over_the_film's_valence_edge_eV": 2.55, "share_on_the_guest": 0.67}, "lowest_empty_level": {"over_the_film's_valence_edge_eV": 3.07, "share_on_the_guest": 0.76}, "atoms_within_3.6_Å_of_the_guest_xyz": "H 0.18 1.25 -2.26; O 0.32 -1.22 2.34; O -0.19 2.73 -0.14; O 0.57 -2.71 0.38; O 2.10 1.86 0.36; O -1.23 0.73 2.44; O -2.60 0.28 -1.13; O 2.61 -0.02 -1.24; C -0.66 1.13 -2.96; Si 3.34 0.84 -0.01; Si -0.36 -0.22 3.45; H -0.61 0.14 -3.42; H 2.85 -0.75 1.85; Si 1.40 3.16 -0.39; Si 0.38 -2.85 2.02; Si -2.32 1.47 -2.27"}, "cell 4": {"from_its_crystal_eV": 0.46, "charge_correction_in_that_eV": 2.06, "film's_bonds_changed": "none", "neighbours_Å": "O 2.55, O 2.61, O 2.71, O 2.71, O 2.90", "guest's_Bader_charge_e": 1.76, "cell's_moment_μB": 1.0, "guest's_Hirshfeld_moment_μB": 0.76, "highest_filled_level": {"over_the_film's_valence_edge_eV": 1.97, "share_on_the_guest": 0.66}, "lowest_empty_level": {"over_the_film's_valence_edge_eV": 2.53, "share_on_the_guest": 0.93}, "atoms_within_3.6_Å_of_the_guest_xyz": "O 0.30 -0.33 -2.51; O 1.84 1.37 1.24; O -1.26 -1.93 -1.42; O -1.29 2.38 0.13; O -0.81 -2.62 0.94; H -3.28 -0.11 0.57; H 3.09 -1.30 0.11; Si -0.63 -1.67 -2.93; O 0.61 3.14 -1.35; Si -1.79 -3.04 -0.33; O 0.06 1.93 3.00"}}}}, "doubts": ["The cells are too small for a higher charge, which may be stabler."], "run_times": ["the guest's starting places, by geometry alone, 4 runs: 13 s each on 4 vCPUs (AMD EPYC).", "relaxations with a learned potential, and not DFT, 24 runs (145 atoms): 8 to 56 s each on one shared H100.", "relaxations at each charge, in r²SCAN at the searches' cutoff, in our DFT code, 4 runs (145 atoms): 122 to 154 s each on one H200.", "relaxations at each charge, in r²SCAN at the searches' cutoff, in our DFT code, 10 runs (145 atoms): 115 to 1,504 s each on 4 vCPUs (AMD EPYC 9755, Intel Xeon).", "relaxations of the film with the guest taken out, in r²SCAN at the searches' cutoff, in our DFT code, 5 runs (144 atoms): 479 to 1,649 s each on 4 vCPUs (AMD EPYC 9755, Intel Xeon).", "single points in r²SCAN, with the search for lower states, in our DFT code, 3 runs (144 atoms): 64 to 148 s each on 8 vCPUs (AMD EPYC, AMD EPYC 9755).", "single points in r²SCAN, then r²SCAN+rVV10, then PBEsol, with the search for lower states, in our DFT code, 16 runs (144 to 145 atoms): 49 to 764 s each on 8 vCPUs (AMD EPYC, AMD EPYC 9755, Intel Xeon).", "single points in HSE06, then DD-PBE0, with the search for lower states, in our DFT code, 4 runs (144 atoms): 18 to 22 s each on one H200.", "single points in HSE06, then DD-PBE0, with the search for lower states, in our DFT code, 6 runs (145 atoms): 29 to 45 s each on one H100.", "single points in HSE06, then DD-PBE0, with the search for lower states, in our DFT code, 6 runs (145 atoms): 384 to 2,028 s each on 16 vCPUs (AMD EPYC, Intel Xeon).", "the free atom in r²SCAN, in our DFT code (1 atoms): 119 s on 8 vCPUs (AMD EPYC).", "the free atom in r²SCAN+rVV10, in our DFT code (1 atoms): 150 s on 8 vCPUs (AMD EPYC).", "the free atom in PBEsol, in our DFT code (1 atoms): 238 s on 8 vCPUs (AMD EPYC).", "the free atom in HSE06, in our DFT code (1 atoms): 66 s on 8 vCPUs (AMD EPYC).", "the free atom in DD-PBE0, in our DFT code (1 atoms): 468 s on 8 vCPUs (AMD EPYC).", "the guest's own crystal, relaxed in r²SCAN, in our DFT code (1 atoms): 37 s on 8 vCPUs (AMD EPYC).", "the guest's own crystal, relaxed in r²SCAN+rVV10, in our DFT code (1 atoms): 22 s on 8 vCPUs (AMD EPYC).", "the guest's own crystal, relaxed in PBEsol, in our DFT code (1 atoms): 11 s on 8 vCPUs (AMD EPYC)."]}